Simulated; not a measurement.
{"formula": "Ag2Pd(NO2)4", "space_group": "P2_1/c", "property": "refractive index and optical absorption", "method": {"name": "r²SCAN by independent particles, moved to HSE06's gap, without excitons, local fields, phonons or spin–orbit coupling", "program": "dft", "known_error": "In our tests on 54 crystals with direct gaps over 1.2 eV, it missed the refractive index measured below the gap by 3% on average, while Abbe numbers were about a quarter too high, and absorption near the edge was often only half the measured."}, "notes": ["If this gap lies between the filled and the empty d levels of Pd, excitations within that shell can absorb light far below it.", "The onsets share the error of HSE06's gap. We have no test on such crystals, and in our tests on nine compounds of Pd, Pt or Ir without moments, none an oxide, fluoride or chloride, HSE06 missed the measured gap by 0.3 eV on average, either way.", "Coordinates of k are in the reciprocal axes of the conventional cell.", "The remaining notes are on the crystal's structure and ground state.", "r²SCAN puts Cu's and Ag's filled d levels too high, so such a compound's gap is typically 0.8 to 1.5 eV too narrow, and can close."], "values": {"refractive_index_at_long_wavelengths": 2.0, "electronic_permittivity": 3.98, "refractive_index_at_589_nm": 2.09, "refractive_index_at_589_nm_by_polarisation": {"nearly perpendicular to the ab plane": 1.95, "at 10° from a": 2.13, "along b": 2.18}, "birefringence_at_long_wavelengths": 0.193, "birefringence_at_589_nm": 0.232, "abbe_number": 14, "onset_of_direct_absorption_at_1_per_μm_eV": 3.6, "onset_above_band_gap_eV": 0.07, "onset_of_direct_absorption_at_10_per_μm_eV": 3.88, "direct_absorption_at_589_nm_per_μm": 0, "efficiency_of_an_ideal_solar_cell_0.5_μm_thick_by_direct_absorption_percent": 0.9}, "structure": {"cell": {"a": 7.581, "b": 14.818, "c": 8.542, "beta": 124.35}, "sites": [["Ag", "4e", 0.1437, 0.1593, 0.0726], ["Ag", "4e", 0.2767, 0.5814, 0.2688], ["Pd", "4e", 0.2956, 0.6304, 0.8388], ["N", "4e", 0.0682, 0.5351, 0.772], ["N", "4e", 0.1404, 0.7177, 0.908], ["N", "4e", 0.4453, 0.5454, 0.7597], ["N", "4e", 0.4678, 0.2211, 0.5811], ["O", "4e", 0.0351, 0.6869, 0.9649], ["O", "4e", 0.0914, 0.0182, 0.3916], ["O", "4e", 0.1016, 0.0326, 0.8902], ["O", "4e", 0.1397, 0.6993, 0.3864], ["O", "4e", 0.2945, 0.2127, 0.4297], ["O", "4e", 0.4552, 0.0367, 0.2944], ["O", "4e", 0.4677, 0.0749, 0.8151], ["O", "4e", 0.5045, 0.717, 0.3084]], "relaxed_in": "r²SCAN", "starting_structure": "a calculated one from the Materials Project"}, "ground_state": {"method": "r²SCAN", "program": "dft", "energy_above_hull_meV_per_atom": 71, "magnetic_order": "none"}, "notes_on_the_results": {"notes": ["Every transition is moved up by 1.36 eV, which makes the least direct gap 3.54 eV, as in HSE06. That is also its band gap.", "The transition across r²SCAN's least direct gap, at a point near k = (0.44, 0, 0), is weak: its Kane energy 2|p|²/m is 0.05 eV, as a mean over polarisations. That is summed over the 2 transitions within about 0.03 eV of the lowest. The first transition at that point whose mean Kane energy is 1 eV or more lies 0.64 eV higher.", "The polarisations' onsets lie close together: their spread, from where one reaches 1 per μm to where all do, is 0.07 eV.", "Up to 11 eV, the mean ε₂, smoothed by 0.1 eV, has peaks of 4.8 at 4.5 eV, 3.5 at 5.5 eV and 4.7 at 6.9 eV."]}, "run_times": {"this_property": ["HSE06 single point with band energies (60 atoms, 12 k-points, bands at 8 k-points): 62 s on 32 vCPUs (AMD EPYC).", "r²SCAN single point with independent-particle optics (60 atoms, 24 k-points, 12-point k-mesh for the optics, 440 bands, k·p interpolation between the k-points): 1.9 min on 16 vCPUs (AMD EPYC).", "r²SCAN single point with independent-particle optics (60 atoms, 24 k-points, 1 k-point for the optics, 103 empty bands): 60 s on 16 vCPUs (AMD EPYC).", "Together these used 79 vCPU-minutes."]}}